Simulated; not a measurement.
{"formula": "BaS3", "space_group": "P2_12_12", "property": "surface energy and band edges", "of": {"face": "(1 1 1)", "terminations": ["S, with BaS at 0.81 Å beneath it as cut", "S, with Ba at 0.71 Å beneath it as cut"]}, "method": {"name": "r²SCAN+rVV10 on a slab, with HSE06 for the band edges that are marked so", "program": "dft", "known_error": "In our tests on ten faces, ionisation energies were on average 0.4 eV off in HSE06 and 0.8 in r²SCAN, and up to 1.1 and 1.7 too low (MgO), and seven faces' affinities 0.3 and 0.4 eV off on average, and up to 0.9 and 1.2; the surface energy is untested."}, "notes": ["The cut breaks 12.2 Ba–S (3.19 to 3.37 Å) bonds per nm², besides 3.7 Ba–S (3.82 to 4.02 Å) contacts, for the two new faces together.", "The slab's two sides differ, so its energy and stress are their means, and any pair of numbers is in the order of the terminations.", "The slab is bare and stoichiometric. A learned potential (PET-OMat) chose its cut and starting positions, from which r²SCAN+rVV10 relaxed it, with its middle held. A reconstruction may have been missed.", "The remaining notes are on the crystal's structure and ground state.", "A real form can lie above another if it is made at high pressure or temperature. DFT can also misrank two forms, as r²SCAN puts rutile above anatase, and hcp Co above bcc.", "The gap in r²SCAN+rVV10 is typically 20 to 30% too narrow, by our tests."], "caution": "Some of these results are doubtful; see the notes after them.", "values": {"mean_surface_energy_J_per_m2": 0.41, "ionisation_energy_eV": [4.64, 4.72], "electron_affinity_eV": [3.4, 3.48], "ionisation_energy_hse06_eV": [5.05, 5.14], "electron_affinity_hse06_eV": [3.07, 3.15], "mean_tensile_surface_stress_averaged_over_directions_N_per_m": 0.2, "outer_atoms_move_out_from_slab_middle_A": [{"S": 0.09}, {"S": 0.14}]}, "structure": {"cell": {"a": 8.424, "b": 9.987, "c": 5.043}, "sites": [["Ba", "2a", 0, 0, 0.0142], ["Ba", "2b", 0, 0.5, 0.9727], ["S", "4c", 0.1861, 0.2092, 0.5925], ["S", "4c", 0.2447, 0.0076, 0.5308], ["S", "4c", 0.2499, 0.2491, 0.9857]], "relaxed_in": "r²SCAN+rVV10", "starting_structure": "a calculated one from the Materials Project", "slab": {"atoms": 80, "thickness_A": 19.9, "surface_cell": {"a": 9.82, "b": 11.19, "gamma": 76.6}}}, "ground_state": {"method": "r²SCAN+rVV10", "program": "dft", "energy_above_hull_meV_per_atom": 59, "magnetic_order": "none"}, "notes_on_the_results": {"notes": ["Relaxing moves S atoms by up to 1.0 Å, so the values are of a face that has rearranged, and may no longer end as it was cut.", "The remaining notes are on the crystal's structure and ground state.", "The crystal lies 59 meV per atom above another structure of this formula, one from the Materials Project in space group P-42_1m."]}, "run_times": {"this_property": ["The learned potential PET-OMat, first guess at the structure, which DFT may not use (16 atoms): 9 s on 4 vCPUs (Intel Xeon).", "The learned potential PET-OMat, screening and relaxations of candidate slabs, 3 runs (at most 128 atoms): from 52 s (1 face) to 6.3 min (12 faces) on 16 vCPUs, summing to 8.2 min.", "r²SCAN+rVV10 single point, 10 runs: from 9 s (32 atoms, 8 k-points, cell with vacuum) to 48 s (48 atoms, 24 k-points, cell with vacuum) on 16 vCPUs, summing to 4.7 min.", "r²SCAN+rVV10 single point (16 atoms, 84 k-points): 25 s on 4 vCPUs (Intel Xeon).", "r²SCAN+rVV10 single point, 2 runs (16 atoms): 11 s (36 k-points) and 31 s (42 k-points) on 4 vCPUs (Intel Xeon).", "r²SCAN+rVV10 single point (48 atoms, 6 k-points, cell with vacuum): 29 s on 16 vCPUs (AMD EPYC).", "r²SCAN+rVV10 relaxation in a fixed cell (48 atoms, 4 k-points, cell with vacuum, 7 steps): 53 s on 16 vCPUs (AMD EPYC).", "r²SCAN+rVV10 relaxation in a fixed cell, 5 runs (cell with vacuum): from 28 s (48 atoms, 4 k-points, 6 steps) to 62 s (80 atoms, 4 k-points, 5 steps) on 16 vCPUs (AMD EPYC), summing to 3.7 min.", "r²SCAN+rVV10 single point with band energies, 3 runs (cell with vacuum): from 67 s (64 atoms, 12 k-points, bands at 14 k-points) to 1.9 min (80 atoms, 6 k-points, bands at 14 k-points) on 16 vCPUs (AMD EPYC), summing to 4.3 min.", "r²SCAN+rVV10 single point with band energies, 2 runs (16 atoms, bands at 1 k-point): 13 s (32 k-points) and 13 s (24 k-points) on 4 vCPUs (Intel Xeon).", "HSE06 single point with band energies (16 atoms, 32 k-points, bands at 3 k-points): 18 s on 32 vCPUs (AMD EPYC).", "HSE06 single point, 3 runs (cell with vacuum): from 52 s to 93 s (both of those: 48 atoms, 4 k-points) on 16 vCPUs (AMD EPYC), summing to 3.7 min.", "Together these used 7.2 vCPU-hours.", "These runs were for 3 cuts of its faces together."]}}